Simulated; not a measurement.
{"material": "amorphous SiO₂/largely crystalline HfO₂ with an oxide layer of 75% Nb and 25% Ta", "family": "dipole layers between amorphous silica and largely crystalline hafnia", "design": {"dopant": "Ta", "codopant": "Nb", "share": 75}, "added_cations_1e14_per_cm2": {"Nb": 5.44, "Ta": 1.81}, "method": "Learned potentials made this structure. NEP89 quenched the two films, and PET-MAD relaxed them, and then, with every mass set to 25 u, melted the middle of the stack at 5000 K, held it at 3200 K for 4.5 ps, cooled it to 1400 K in 9 ps and then to 100 K, and relaxed it. r²SCAN at 500 eV (PAW, Γ point, dipole correction) then relaxed it for up to 12 steps, towards 0.12 eV/Å. Atoms tagged 0 stayed where the potentials put them, and those tagged 2 moved as one body. The undoped stacks' and crystalline oxides' values were calculated beforehand in the DFT code, with the same PAW files. A threshold shift is the vacuum step of a blank, which is the same stack with a layer of HfO₂, less this stack's.", "check_against_measurements": "This method missed its check: for six elements, differences between mean shifts were 0.32 V off, where 0.25 was allowed and predicting no change gives 0.44. That supports a large change's direction, and not its size. The other quantities are unchecked. No measured shift was compared for Nb.", "limits": "There is no silicon channel, gate metal or fixed charge, and the layer was put at the interface by hand. The potentials have no explicit long-range electrostatics. PET-MAD's energies favour large dipoles more than r²SCAN's do, so it probably exaggerates differences between layers. The slab's free faces can set its gap. The melt's height is fixed by an assumed volume for each oxide, which the added thickness mostly repeats.", "note": "This is one small glass. Its step scatters from glass to glass by 0.6 to 1.2 V, depending on the layer, so only the mean of many is a prediction. A state's shares are as the DFT code divides it among the atoms, and another division would give other shares.", "zero_of_the_shifts": "The blank only adds HfO₂ to HfO₂, which should shift nothing, yet its vacuum step lies 0.26 ± 0.05 V from that of the stack with no layer, for an unknown cause. So the zero of these shifts is unsure by about that much, and those from the blank were mostly more negative than the measured ones.", "threshold_shift_of_all_cells_V": {"mean": -0.292, "standard_error": 0.065, "cells": 128, "mean_from_the_stack_with_no_layer": -0.027}, "r2SCAN": {"vacuum_step_hafnia_less_silica_eV": -0.488, "slab_gap_eV": 2.939, "highest_filled_state_shares": {"O": 0.95, "Si": 0.0, "Hf": 0.05, "Nb": 0.0, "Ta": 0.0}, "lowest_empty_state_shares": {"O": 0.32, "Si": 0.03, "Hf": 0.0, "Nb": 0.65, "Ta": 0.0}, "threshold_shift_V": -0.614, "largest_force_left_eV_per_angstrom": 0.107, "dopants": {"Nb": {"effective_coordination_number": 4.26, "oxygen_bond_angstrom": 1.894, "share_of_its_oxygens_on_Si": 0.32, "share_of_its_oxygens_on_Hf": 0.44}, "Ta": {"effective_coordination_number": 4.67, "oxygen_bond_angstrom": 1.925, "share_of_its_oxygens_on_Si": 0.0, "share_of_its_oxygens_on_Hf": 0.67}}, "Si_O_Si_bridges": 42, "oxygens_on_one_Si": 12, "O_O_bonds": 0}, "structure_from_the_learned_potentials": {"cell_angstrom": [10.5, 10.5, 30.0], "elements": "O Si O Si O O Si Si O Si O Si O O O O Si O O O O Si Si O O O Si O O O O O Si O O O O Si O O O O Si O O Si Si Si O O O Si O O Si O O O O O O Si Si O O O O O Si Si Si Si O O O O O Hf O Hf O Hf O O O O Hf O O O Hf O O O Hf Hf O O O O O Hf O O O Hf O O O O O Hf Hf Hf Hf Hf Hf O O Hf O O O O Hf Hf O Hf O O Hf O Hf O O O O Hf Hf Hf O O O O O O O O O O O O O O Nb O Ta Nb Nb Nb O Nb O Nb O O Ta O O O O O", "tags": "1100011110000011101010000110011010101000100101000000110010011111111111001212111211112212122112111112212212221221121221222122121222221111221212111111111111111111111111111111", "positions_angstrom": [[1.362, 10.382, 16.596], [6.072, 2.758, 11.046], [5.775, 4.204, 5.634], [0.482, 7.724, 6.277], [7.397, 4.171, 7.644], [2.562, 3.65, 10.046], [5.706, 10.319, 10.805], [3.977, 6.821, 11.713], [6.906, 3.096, 12.387], [7.151, 4.893, 6.197], [1.87, 5.605, 8.512], [2.647, 4.184, 8.523], [4.549, 8.046, 6.535], [10.038, 4.964, 7.508], [6.977, 2.651, 9.734], [7.555, 5.312, 10.373], [6.512, 6.467, 9.878], [0.224, 9.252, 5.733], [7.526, 7.756, 9.898], [6.677, 8.81, 7.648], [5.372, 1.31, 11.297], [1.114, 0.074, 6.185], [10.056, 5.0, 5.877], [2.691, 8.866, 8.438], [0.391, 0.531, 7.553], [3.181, 5.456, 11.988], [3.353, 3.978, 11.41], [0.072, 7.45, 7.853], [1.223, 1.496, 5.404], [10.139, 5.808, 10.012], [8.784, 9.103, 14.059], [8.544, 4.627, 5.373], [2.937, 9.018, 10.009], [0.797, 4.043, 5.397], [2.824, 3.028, 12.584], [3.434, 2.932, 5.688], [6.853, 10.357, 9.688], [5.918, 7.465, 7.166], [4.088, 4.281, 7.787], [10.306, 6.548, 5.395], [9.316, 0.916, 15.702], [8.363, 1.619, 7.738], [0.286, 5.98, 8.533], [0.508, 1.768, 12.06], [2.669, 10.062, 6.239], [6.469, 2.634, 13.87], [9.507, 0.617, 8.361], [7.537, 9.067, 8.993], [5.611, 6.534, 8.458], [2.092, 7.518, 6.225], [8.942, 9.605, 8.466], [4.738, 3.371, 6.591], [5.335, 8.736, 17.689], [9.819, 1.279, 9.812], [7.131, 2.637, 8.128], [1.788, 3.089, 7.65], [9.327, 3.543, 11.208], [5.706, 2.26, 7.361], [6.842, 6.506, 6.229], [4.9, 2.84, 14.109], [4.392, 9.667, 10.206], [9.598, 1.946, 11.256], [5.238, 7.386, 14.405], [6.38, 9.424, 11.987], [4.896, 3.828, 10.949], [5.392, 6.59, 11.003], [2.934, 7.616, 10.776], [9.199, 5.932, 12.522], [3.416, 2.277, 13.906], [9.055, 5.166, 11.072], [1.808, 2.898, 6.013], [3.081, 8.616, 6.873], [8.582, 7.497, 19.696], [1.973, 8.943, 24.623], [9.067, 0.019, 20.989], [5.473, 8.941, 24.619], [5.781, 7.604, 20.429], [0.076, 6.348, 20.334], [10.433, 4.963, 15.049], [3.724, 2.543, 24.185], [4.976, 4.997, 16.735], [3.525, 1.558, 20.436], [6.845, 5.29, 18.521], [0.119, 5.383, 18.559], [3.726, 4.013, 22.794], [7.226, 4.012, 22.803], [5.29, 9.298, 19.607], [1.982, 6.5, 24.568], [1.95, 5.736, 20.911], [0.223, 4.016, 22.807], [7.223, 2.539, 24.19], [2.298, 7.863, 17.812], [3.43, 8.424, 20.125], [8.973, 6.499, 24.575], [3.82, 6.515, 20.562], [0.22, 1.576, 20.546], [5.307, 0.267, 20.981], [3.923, 5.551, 18.819], [2.061, 0.131, 20.974], [1.977, 3.691, 24.615], [7.228, 1.286, 22.604], [3.376, 6.428, 17.013], [3.732, 6.541, 22.609], [0.216, 1.29, 22.609], [8.457, 1.424, 18.477], [5.476, 5.13, 23.091], [0.221, 9.261, 22.81], [7.226, 6.539, 22.613], [6.454, 3.048, 17.336], [3.722, 9.261, 22.803], [8.972, 3.69, 24.623], [6.892, 4.964, 16.214], [2.631, 1.558, 17.024], [3.725, 7.792, 24.196], [1.917, 9.339, 19.072], [0.223, 7.794, 24.203], [8.974, 5.131, 23.099], [1.903, 2.657, 20.445], [5.475, 1.247, 24.555], [7.224, 7.791, 24.199], [3.722, 1.286, 22.604], [8.97, 5.316, 21.011], [7.226, 9.258, 22.805], [5.475, 6.497, 24.569], [9.14, 9.376, 19.25], [0.222, 2.543, 24.193], [5.753, 2.613, 19.942], [5.474, 10.375, 23.086], [0.226, 6.542, 22.618], [8.972, 8.942, 24.627], [1.972, 10.378, 23.092], [5.471, 3.689, 24.616], [7.236, 6.155, 20.324], [3.742, 2.814, 18.274], [7.178, 10.016, 19.395], [8.999, 2.565, 20.671], [1.972, 1.251, 24.56], [8.972, 10.378, 23.093], [7.422, 1.399, 20.423], [1.977, 5.132, 23.093], [1.98, 5.211, 16.485], [8.97, 1.248, 24.566], [8.299, 6.403, 15.717], [5.413, 5.143, 20.904], [3.444, 0.301, 18.77], [3.274, 0.724, 13.334], [0.325, 0.208, 19.041], [4.061, 0.392, 16.039], [8.941, 3.763, 16.869], [1.858, 9.939, 10.813], [4.209, 7.665, 15.629], [0.417, 8.28, 19.94], [2.558, 2.442, 15.231], [4.313, 7.573, 13.079], [5.241, 3.978, 18.623], [8.591, 0.902, 12.078], [8.083, 1.985, 16.812], [1.641, 0.354, 12.473], [5.459, 9.75, 16.157], [7.631, 10.162, 13.2], [0.209, 7.811, 15.084], [9.603, 6.454, 14.446], [6.798, 0.41, 16.586], [10.338, 9.726, 15.747], [7.356, 3.373, 14.963], [6.701, 1.029, 14.071], [0.346, 4.391, 17.005], [6.058, 6.031, 14.562], [0.756, 10.002, 13.727], [0.987, 2.721, 17.455], [6.139, 8.814, 14.542], [9.434, 9.12, 17.21]]}, "structure_after_r2SCAN": {"cell_angstrom": [10.5, 10.5, 30.0], "elements": "O Si O Si O O Si Si O Si O Si O O O O Si O O O O Si Si O O O Si O O O O O Si O O O O Si O O O O Si O O Si Si Si O O O Si O O Si O O O O O O Si Si O O O O O Si Si Si Si O O O O O Hf O Hf O Hf O O O O Hf O O O Hf O O O Hf Hf O O O O O Hf O O O Hf O O O O O Hf Hf Hf Hf Hf Hf O O Hf O O O O Hf Hf O Hf O O Hf O Hf O O O O Hf Hf Hf O O O O O O O O O O O O O O Nb O Ta Nb Nb Nb O Nb O Nb O O Ta O O O O O", "tags": "1100011110000011101010000110011010101000100101000000110010011111111111001212111211112212122112111112212212221221121221222122121222221111221212111111111111111111111111111111", "positions_angstrom": [[1.312, 10.382, 16.55], [6.058, 2.747, 11.038], [5.775, 4.204, 5.634], [0.482, 7.724, 6.277], [7.397, 4.171, 7.644], [2.537, 3.661, 10.045], [5.728, 10.304, 10.805], [3.979, 6.805, 11.713], [6.885, 3.124, 12.369], [7.151, 4.893, 6.197], [1.87, 5.605, 8.512], [2.647, 4.184, 8.523], [4.549, 8.046, 6.535], [10.038, 4.964, 7.508], [6.966, 2.651, 9.727], [7.557, 5.304, 10.351], [6.511, 6.46, 9.88], [0.224, 9.252, 5.733], [7.518, 7.755, 9.894], [6.677, 8.81, 7.648], [5.369, 1.292, 11.288], [1.114, 0.074, 6.185], [10.056, 5.0, 5.877], [2.691, 8.866, 8.438], [0.391, 0.531, 7.553], [3.197, 5.434, 12.018], [3.337, 3.963, 11.409], [0.072, 7.45, 7.853], [1.223, 1.496, 5.404], [10.136, 5.803, 10.005], [8.787, 9.159, 14.079], [8.544, 4.627, 5.373], [2.96, 9.001, 10.014], [0.797, 4.043, 5.397], [2.809, 2.984, 12.562], [3.434, 2.932, 5.688], [6.86, 10.366, 9.673], [5.918, 7.465, 7.166], [4.088, 4.281, 7.787], [10.306, 6.548, 5.395], [9.27, 0.901, 15.676], [8.363, 1.619, 7.738], [0.286, 5.98, 8.533], [0.498, 1.768, 12.062], [2.669, 10.062, 6.239], [6.451, 2.693, 13.866], [9.507, 0.617, 8.361], [7.537, 9.067, 8.993], [5.611, 6.534, 8.458], [2.092, 7.518, 6.225], [8.942, 9.605, 8.466], [4.738, 3.371, 6.591], [5.303, 8.702, 17.689], [9.816, 1.254, 9.818], [7.131, 2.637, 8.128], [1.788, 3.089, 7.65], [9.317, 3.527, 11.172], [5.706, 2.26, 7.361], [6.842, 6.506, 6.229], [4.88, 2.915, 14.09], [4.44, 9.603, 10.201], [9.589, 1.931, 11.261], [5.256, 7.422, 14.38], [6.428, 9.429, 11.979], [4.868, 3.798, 10.915], [5.392, 6.556, 11.002], [2.942, 7.58, 10.751], [9.188, 5.897, 12.508], [3.418, 2.285, 13.915], [9.05, 5.149, 11.061], [1.808, 2.898, 6.013], [3.081, 8.616, 6.873], [8.543, 7.438, 19.672], [1.931, 8.869, 24.612], [9.038, -0.046, 20.968], [5.431, 8.867, 24.608], [5.742, 7.55, 20.444], [0.042, 6.293, 20.337], [10.422, 4.918, 15.029], [3.682, 2.469, 24.174], [4.971, 5.018, 16.706], [3.474, 1.486, 20.451], [6.814, 5.271, 18.504], [0.102, 5.356, 18.544], [3.684, 3.939, 22.783], [7.183, 3.938, 22.792], [5.266, 9.231, 19.61], [1.94, 6.426, 24.556], [1.914, 5.674, 20.897], [0.181, 3.942, 22.795], [7.181, 2.465, 24.178], [2.3, 7.849, 17.767], [3.394, 8.37, 20.106], [8.931, 6.425, 24.563], [3.778, 6.463, 20.548], [0.172, 1.501, 20.54], [5.263, 0.214, 20.966], [3.884, 5.538, 18.786], [2.017, 0.06, 20.964], [1.935, 3.618, 24.604], [7.185, 1.213, 22.592], [3.363, 6.407, 16.97], [3.69, 6.467, 22.597], [0.174, 1.216, 22.597], [8.405, 1.382, 18.455], [5.434, 5.056, 23.08], [0.179, 9.187, 22.798], [7.184, 6.465, 22.601], [6.417, 3.038, 17.302], [3.68, 9.187, 22.791], [8.929, 3.616, 24.612], [6.893, 4.984, 16.24], [2.588, 1.538, 17.016], [3.683, 7.718, 24.184], [1.88, 9.287, 19.063], [0.181, 7.721, 24.191], [8.931, 5.057, 23.087], [1.861, 2.582, 20.428], [5.433, 1.173, 24.544], [7.182, 7.717, 24.188], [3.68, 1.212, 22.592], [8.93, 5.259, 20.998], [7.184, 9.185, 22.793], [5.433, 6.423, 24.557], [9.11, 9.313, 19.221], [0.18, 2.469, 24.182], [5.73, 2.56, 19.901], [5.432, 10.301, 23.074], [0.183, 6.468, 22.606], [8.929, 8.868, 24.616], [1.93, 10.304, 23.08], [5.429, 3.615, 24.604], [7.208, 6.111, 20.32], [3.72, 2.82, 18.215], [7.149, 9.952, 19.389], [8.956, 2.496, 20.659], [1.93, 1.177, 24.548], [8.93, 10.305, 23.081], [7.384, 1.333, 20.413], [1.934, 5.058, 23.082], [1.96, 5.195, 16.462], [8.928, 1.174, 24.555], [8.327, 6.404, 15.746], [5.368, 5.075, 20.865], [3.372, 0.292, 18.751], [3.313, 0.725, 13.362], [0.283, 0.15, 19.018], [4.029, 0.383, 16.04], [8.913, 3.75, 16.879], [1.912, 9.947, 10.821], [4.227, 7.692, 15.605], [0.384, 8.216, 19.915], [2.541, 2.448, 15.226], [4.321, 7.596, 13.054], [5.206, 3.949, 18.617], [8.561, 0.92, 12.084], [8.05, 1.974, 16.804], [1.678, 0.386, 12.472], [5.415, 9.732, 16.164], [7.606, 10.198, 13.242], [0.188, 7.787, 15.04], [9.595, 6.413, 14.438], [6.758, 0.394, 16.574], [10.294, 9.712, 15.716], [7.345, 3.434, 14.947], [6.673, 1.091, 14.075], [0.327, 4.366, 16.993], [6.093, 6.084, 14.551], [0.786, 10.01, 13.699], [0.952, 2.697, 17.451], [6.136, 8.866, 14.513], [9.411, 9.079, 17.182]]}, "run_times": ["melt and quench of 2 cells with the learned potential PET-MAD, 64 runs (172 atoms): 2,526 to 6,703 s each on 4 vCPUs (AMD EPYC, Intel Xeon).", "r²SCAN relaxation, 128 runs (172 atoms): 105 to 1,336 s each on 16 vCPUs (AMD EPYC, Intel Xeon).", "HSE06 single point, 4 runs (172 atoms): 536 to 884 s each on 16 vCPUs (AMD EPYC)."]}